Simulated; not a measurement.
{"formula": "SrLaCu2Sb2", "space_group": "P-3m1", "property": "Mössbauer parameters", "of": {"nucleus": "121Sb"}, "method": {"name": "r²SCAN+rVV10", "program": "dft", "known_error": "In our tests its isomer shifts missed 16 measured ones by 0.5 mm/s on average, and its quadrupole couplings missed 83 measured ones of various elements, three of them Sb's, by 10% in the median."}, "notes": ["The parameters are for atoms at rest. Velocities are for the γ ray of 37.13 keV. The coupling is eQVzz, for the ground level's tabulated quadrupole moment Q of −543 mb (Stone, IAEA, INDC(NDS)-0833, 2021).", "The isomer shift is against InSb, from the density at the nucleus by a straight line that is fitted to the measured shifts of 16 sites. In our tests that line put InSb itself at +0.47 mm/s, and not at zero. How well it ranks similar crystals hasn't been tested.", "Spin–orbit coupling is left out, which can move the gradients at and beside Sb. In our tests it moved some heavy elements' by next to nothing, and Bi's in Bi₂Se₃ by over half."], "structure": {"cell": {"a": 4.429, "c": 8.866}, "sites": [["Sr", "1a", 0, 0, 0], ["La", "1b", 0, 0, 0.5], ["Cu", "2d", "1/3", "2/3", 0.278], ["Sb", "2d", "1/3", "2/3", 0.7481]], "relaxed_in": "r²SCAN+rVV10", "starting_structure": "a calculated one from the Alexandria database"}, "values": {"sites": {"Sb": {"isomer_shift_mm_per_s": 2.05, "quadrupole_coupling_mm_per_s": 2.56, "Vzz_1e21_V_per_m2": -5.84, "asymmetry": 0, "Vzz_axis": "along c"}}}, "ground_state": {"method": "r²SCAN+rVV10", "program": "dft", "energy_above_hull_meV_per_atom": 49, "magnetic_order": "none"}, "notes_on_the_results": {"notes": ["By Löwdin's projections, Sb's valence shell holds 1.50 s and 4.04 p electrons, of which the p orbital along the axis of Vzz holds 1.39 electrons, and the two across it 1.32 each on average. These counts move charge from anions to cations, so they compare only between sites with like neighbours, and to about 0.03 electron. In our tests an imbalance of under 0.2 electron followed the gradient poorly. In a few test crystals an s electron was worth about −19 mm/s of shift, and a p electron +1."]}, "run_times": {"this_property": ["r²SCAN+rVV10 single point with electric field gradients, 2 runs (6 atoms): 10 s (1,372 k-points) and 17 s (3,087 k-points) on 16 vCPUs (AMD EPYC).", "r²SCAN+rVV10 single point (6 atoms, 726 k-points): 24 s on 4 vCPUs (AMD EPYC).", "Together these used 8.8 vCPU-minutes."]}}